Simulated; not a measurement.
{"step": "Al(N(CH3)2)3* + NiCl2* → Al(N(CH3)2)3Cl* + NiCl*", "face": "NiAl(110)", "about": "Part of a network of reactions for the thermal atomic layer deposition of NiAl on itself. The slab was cut from the crystal at rev-vdW-DF2's lattice (a = 2.881 Å), and is 6.2 Å thick, with its lowest 50% of atoms held and Al and Ni outermost. In rev-vdW-DF2 it had the lowest surface energy of 8 endings of 5 low-index faces that aren't polar, each in its smallest cell, at chemical potentials midway between those of the film's equilibria with its two neighbouring solids. In rev-vdW-DF2's tests of this slab with Cl, CO and an adatom, a finer k-mesh than the energies' moved an energy of adsorption by up to 0.02 eV (1.2%), a wider cell (where the site was the same) by 0.01 eV (1.1%), and more held layers by 0.04 eV (2.9%), where the percentages are of those energies' mean size.", "method": "Plane-wave PAW DFT in our DFT code. rev-vdW-DF2 made the structures and vibrations, from starts that learned potentials proposed, and r²SCAN+rVV10, optB88-vdW and RPBE are single points on those structures. optB88-vdW is close kin to rev-vdW-DF2, so their agreement shows little, and RPBE has no dispersion, so it binds large fragments too weakly. A star marks what is adsorbed. Each fragment is alone in its cell on a clean face, where a film that grows is crowded and rough. Energies are electronic, with no zero-point energy unless they say so. The slab is Al56Ni56, with its lowest 56 atoms held, in a cell of 1.64 nm² by 25 Å, with a dipole correction. Its k-mesh is 2×2 shifted for structures and 3×3 for energies, which are extrapolated from a Gaussian smearing of 0.2 eV. Each energy had a search for lower electronic states. rev-vdW-DF2's also tested for a magnet, and the other methods have spin only where it found one. Wavenumbers are with the slab held still, so by the reduced mass the stretch of a bond to one of its atoms is too low, by up to about half where that atom is much the lighter. Reactants and products are each at their lowest found, and apart, from runs that aren't among those timed here. For a metal complex that any cycle doses, a whole silane, H2, O2, O3 and N2O, that is only among the forms in which it lands from the gas. Atoms count as bonded within 1.22 times the sum of their covalent radii plus 0.1 Å, and hollows of different stacking aren't told apart.", "search": "The learned potential PET-MAD began 18 scans and 40 guesses with the bonds half made, and refined the lowest, which it also tried at 24 other places. Another learned potential climbed from 32 copies of the lowest tops. DFT tried 2 of the lowest paths, and a lower one may exist. Moves between sites and conformers are taken to be faster than the step. One calculator jumped between all these structures, which is the likely cause of any warning on its trajectory's energy.", "known_errors": ["Against 15 barriers of small molecules on Ru, Rh, Ir and NiAl, derived from measurements (three are those of functionals that match molecular beams, one of them RPBE), the mean absolute error was 0.41 eV (46% of the mean size) in rev-vdW-DF2, 0.50 (55%) in r²SCAN+rVV10, 0.35 (39%) in optB88-vdW and 0.16 (18%) in RPBE. On average rev-vdW-DF2 put the 7 from the gas 0.56 eV (77%) too low, the 5 splittings on the surface 0.29 eV (31%) too low and the 3 recombinations 0.28 eV (22%) too high. In rev-vdW-DF2, 29 differences between them of over 0.2 eV (0.87 on average) were 58% off, and 86% had the right sign. So rev-vdW-DF2 missed our pass mark (0.2 eV and 25%, with differences under 50% off and 85% right in sign). RPBE met it. Trends between faces are barely tested. No measured case had a halogen, a precursor or a large ligand, or was on Mo or a silicide.", "In all 26 whole reactions that were checked against tabulated enthalpies (of metal halides, carbonyls and RuO₄), all four methods put the way from the gaseous precursor to the film too far uphill, by a mean 1.6 to 1.9 eV a molecule (47% to 57% of the mean size). Their spread doesn't show this error, and how it's shared among the steps is unknown.", "A random 162 steps were searched again on PET-MAD alone, about three times as hard and from another seed. In rev-vdW-DF2 its top was over 0.1 eV lower (about 14% of a typical barrier) in 24, and that much higher in 11. Only 10 of the lower ones were converged saddles that lead to the products, and those were at most 0.5 eV lower.", "As a test of the program alone, VASP made r²SCAN+rVV10 single points on the same structures for 1099 steps of smaller fragments without spin. Its barriers differed from our DFT code's by a mean 0.004 eV (0.6% of their mean size), and by at most 0.03."], "outcome": "On the lowest proposed path DFT couldn't converge this step's saddle, so the barrier is only an estimate, which may be too high or too low. The top is no stationary point: DFT relaxed it with its reacting coordinates held where PET-MAD's path was highest, and with springs on any other bond within the adsorbate that was about to part. ", "reaction_energy_eV": {"rev-vdW-DF2": 0.26, "r²SCAN+rVV10": 0.38, "optB88-vdW": 0.19, "RPBE": 0.57, "range": "0.38 eV, 109% of their mean size (0.19 eV without RPBE)", "signs": "agree"}, "in_rev-vdW-DF2": {"apart": {"Al(N(CH3)2)3*": "Al to 2 Al and 1 Ni; N to 1 Al (×2)", "NiCl2*": "Ni to 2 Al and 2 Ni; Cl to 1 Al (×2)", "Al(N(CH3)2)3Cl*": "Al to 1 Al and 1 Ni; N to 1 Al (×3)", "NiCl*": "Ni to 2 Al and 2 Ni; Cl to 1 Al"}, "at_the_top": {"bonds_to_the_slab_Å": {"N6–Al(s)": [2.04], "N24–Al(s)": [2.03], "Ni29–Al(s)": [2.28, 2.28], "Ni29–Ni(s)": [2.48, 2.75], "Cl31–Ni(s)": [2.41]}, "own_bonds_Å": {"Al1–N6": 2.0, "C2–N6": 1.5, "N6–C7": 1.5, "Al1–N15": 1.83, "C11–N15": 1.46, "N15–C16": 1.44, "Al1–N24": 2.01, "C20–N24": 1.5, "N24–C25": 1.49, "Al1–Cl30": 2.17, "Ni29–Cl31": 2.16}, "bader_charge_e": -2.0, "bader_charges_e": {"Al1": 2.4, "C2": 0.27, "N6": -1.47, "C7": 0.24, "C11": 0.34, "N15": -1.37, "C16": 0.37, "C20": 0.26, "N24": -1.47, "C25": 0.27, "Ni29": -0.57, "Cl30": -0.8, "Cl31": -0.52}, "work_function_eV": {"clean": 4.87, "with_it": 4.87}, "d_band_centre_of_the_bonded_atoms_when_clean_eV": -1.54, "largest_move_of_a_slab_atom_Å": 0.52, "wavenumbers_cm-1": "12 50 60 64 73 86 88 100 117 129 135 146 162 166 191 196 213 221 226 231 238 249 254 271 275 288 305 311 321 335 341 381 397 446 465 472 510 526 603 851 857 966 983 986 1052 1066 1066 1074 1075 1078 1113 1133 1137 1154 1183 1189 1235 1371 1377 1379 1385 1397 1401 1408 1414 1418 1422 1423 1427 1431 1435 1442 1449 1451 1460 2744 2841 2861 2873 2881 2891 2899 2916 2928 2940 2964 2968 2978 3003 3007 3009 3015 3041"}}, "notes": ["Whatever has over nine atoms other than H is in a wider cell than the rest. Each energy is taken against its own cell's clean slab."], "run_times": ["a search for a fragment's poses with the learned potential PET-MAD (140 atoms): 2,565 s on 16 vCPUs (AMD EPYC).", "a search for a step's saddles with the learned potential PET-MAD (143 atoms): 3,064 s on 16 vCPUs (AMD EPYC).", "rev-vdW-DF2 search for a saddle and its ends in our DFT code, with the learned potential PET-MAD choosing the steps, 2 runs (143 atoms): 1,077 to 3,804 s each on 16 vCPUs (AMD EPYC, Intel Xeon).", "rev-vdW-DF2 relaxation of a slab in our DFT code (112 atoms): 39 s on 16 vCPUs (AMD EPYC).", "rev-vdW-DF2 single point on a slab in our DFT code, with a search for lower electronic states, 3 runs (112 to 143 atoms): 30 to 389 s each on 16 vCPUs (AMD EPYC).", "r²SCAN+rVV10 single point on a slab in our DFT code, with a search for lower electronic states, 2 runs (112 to 143 atoms): 181 to 276 s each on 16 vCPUs (AMD EPYC).", "optB88-vdW single point on a slab in our DFT code, with a search for lower electronic states, 2 runs (112 to 143 atoms): 49 to 158 s each on 16 vCPUs (AMD EPYC).", "RPBE single point on a slab in our DFT code, with a search for lower electronic states, 2 runs (112 to 143 atoms): 39 to 100 s each on 16 vCPUs (AMD EPYC).", "searches for saddles and their ends with a learned potential, and not DFT (143 atoms): 22 s on one shared H100.", "rev-vdW-DF2 force constants of an adsorbate by finite differences in our DFT code, 6 runs (143 atoms): 695 to 2,513 s each on 16 vCPUs (AMD EPYC, Intel Xeon)."]}